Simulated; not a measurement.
{"formula": "CoNiPd3", "space_group": "P2_1/m", "property": "magnetocrystalline anisotropy and orbital moments", "method": {"name": "r²SCAN with spin–orbit coupling, in the projected form, by second variation, summed by tetrahedra, without the spins' canting", "program": "dft", "known_error": "On 20 ferromagnetic metals in our tests, given their measured structures and orders, it had the measured easy direction for 16 and the anisotropy constant within a factor of two for 10, but another order can reverse its sign. r²SCAN has no unique form for spins that can tilt. On 60 random magnets with small cells, in the DFT code but with smearing, older PAW data and coarser k-meshes, the spin–orbit part in its multicollinear form, which we trust less, differed from the projected form's by a median of 21%, and had the other sign for 6."}, "notes": ["The anisotropy field is 2K/M, the magnetic hardness is √(K/μ₀M²), and the bound on the energy product is for a coercivity as large as that field.", "The anisotropy is for 0 K, and includes the dipolar energy. We haven't tested the orbital moments against measurements.", "An element's sites are numbered as they come in the structure.", "The remaining notes are on the crystal's structure and ground state.", "r²SCAN puts the magnetic metals Cr, Fe and Co too low in energy beside many of their compounds, so one that has been made can seem unstable, most of all where that element is among its competing phases.", "r²SCAN can give a metal moments that are too large, or that the real one lacks, and can choose the wrong order."], "structure": {"cell": {"a": 5.931, "b": 3.812, "c": 5.942, "beta": 90.58}, "sites": [["Co", "2e", 0.0503, 0.25, 0.3382], ["Ni", "2e", 0.8607, 0.25, 0.9577], ["Pd", "2e", 0.2302, 0.25, 0.7471], ["Pd", "2e", 0.4404, 0.25, 0.148], ["Pd", "2e", 0.67, 0.25, 0.5567]], "relaxed_in": "r²SCAN", "starting_structure": "a calculated one from the Alexandria database"}, "values": {"anisotropy_constant_MJ_per_m3": 0.41, "anisotropy_energy_meV_per_magnetic_atom": 0.085, "easy_axis": "[401]", "hard_axis": "[1 0 −4]", "direction_is_clear_of_the_k_point_error": true, "anisotropy_field_T": 1.5, "magnetic_hardness_parameter": 1.07, "bound_on_the_energy_product_kJ_per_m3": 88, "spin_magnetisation_T": 0.67, "orbital_moments_μB": {"spins along [401]": {"Co": 0.095, "Ni": 0.083, "Pd1": 0.03, "Pd2": 0.033, "Pd3": 0.031}, "spins along b": {"Co": 0.09, "Ni": 0.072, "Pd1": 0.029, "Pd2": 0.032, "Pd3": 0.029}}}, "ground_state": {"method": "r²SCAN", "program": "dft", "energy_above_hull_meV_per_atom": 34, "magnetic_order": "ferromagnetic"}, "notes_on_the_results": {"notes": ["Spin–orbit coupling is added to the collinear state by second variation. In r²SCAN the spin moments within atomic spheres are Co 2.23, Ni 0.99, Pd1 0.28, Pd2 0.29, Pd3 0.28 μB. The magnetic atoms are taken to be those of Co and Ni.", "The easiest direction is [401]. Spins along b cost 0.085 meV per magnetic atom more, and along [1 0 −4], the hardest, 0.360. The barrier between the first two is K = 0.41 MJ/m³, to within about 0.10 from the k-points and how they are summed.", "In meV per magnetic atom, the energy along b less that along [401] is made of +0.059 from spin–orbit coupling in second variation with smearing, +0.041 from removing the smearing and −0.015 from the dipolar fields between the atoms (without a sample's shape). Half the change in each element's spin–orbit energy is Co −0.028, Ni +0.051, Pd +0.030. That splits what two elements cause together equally between them, and would add up to the first part if second order were exact. The shares leave out what removing the smearing adds, so they are at best a rough guide to which element causes the anisotropy.", "Orbital moments are means over a site's atoms, projected on orthogonalised (Löwdin) atomic orbitals, in second variation, and positive where parallel to the atom's spin.", "The dipolar part is summed over the spin density of the run without spin–orbit coupling. It leaves out each atom's field on itself, taking an atom to be all the points that lie nearest to it. With touching spheres as the atoms, it would be −0.014 meV per magnetic atom, in place of −0.015.", "In its projected form, r²SCAN sees the spin density only along the direction that is being tested, so a tilt of the spins away from that direction has no exchange field. Symmetry lets the spins cant when they lie along some of these directions. The projected form leaves out the energy of that canting, which can exceed the whole anisotropy, and reverse its sign.", "The finest k-mesh has 9,720 points. The directions' energies are summed on it by tetrahedra, which have no smearing but converge more slowly with the k-mesh. The density, the spin and orbital moments and the elements' shares have a Gaussian smearing of 0.1 eV. The PAW data and the cutoff, of 561 eV, are the defaults of the DFT code."]}, "run_times": {"this_property": ["r²SCAN single point (10 atoms, 360 k-points, spin-polarised): 38 s on 8 vCPUs (Intel Xeon).", "NumPy and SciPy, dipolar sum over the spin density: 3 s on 8 vCPUs (Intel Xeon).", "r²SCAN single point with force-theorem magnetic anisotropy, continued from the converged state, 2 runs (10 atoms, 360 k-points, spin-polarised): 18 min (2,880-point k-mesh for the non-self-consistent bands) and 20 min (9,720-point k-mesh for the non-self-consistent bands) on 8 vCPUs (Intel Xeon).", "Together these used 5.1 vCPU-hours."]}}